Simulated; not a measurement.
{"formula": "TmAs", "space_group": "Fm-3m", "property": "relaxed structure and ground state", "method": {"name": "AM05", "program": "VASP 6.6.1", "in_general": "The crystal is relaxed with density functional theory in VASP, a plane-wave PAW code, using AM05, a GGA functional, with spin. DFT starts from a learned potential's guess (PET-MAD or PET-OMat) where that lies near the starting structure, and from the starting structure too where the guess goes far. A few collinear magnetic orders are tried wherever a moment survives, and the relaxation keeps the starting symmetry unless such an order lowers it. All this is at 0 K, for perfectly ordered crystals, without zero-point energy, spin–orbit coupling, a Hubbard U or long-range dispersion forces. VASP gives the energies, forces and stresses, and our own optimiser moves the atoms and the cell, with the stress corrected for the finite cutoff.", "caveats": ["Holding 4f in the core can leave false steps in formation energy against La and Lu, which keep it in the valence. We haven't measured them in AM05. A frozen 4f shell overstates the lanthanides' contraction. In our r²SCAN tests against measured cells, insulators' volumes were typically 2% too large with Pr or Nd and 1 to 2% too small with Dy to Tm, against 0.5% too large with Y, La or Lu.", "Our PAW files hold the 4f electrons of Tm in the core, as those of a trivalent ion, so its 4f moments and levels are left out unless a method treats that shell by name."]}, "notes": ["Tm is calculated as trivalent, with its 4f electrons held in the core, so their moment and levels are left out.", "Holding 4f in the core can leave false steps in formation energy against La and Lu, which keep it in the valence. We haven't measured them in AM05. A frozen 4f shell overstates the lanthanides' contraction. In our r²SCAN tests against measured cells, insulators' volumes were typically 2% too large with Pr or Nd and 1 to 2% too small with Dy to Tm, against 0.5% too large with Y, La or Lu."], "structure": {"cell": {"a": 5.657}, "sites": [["Tm", "4a", 0, 0, 0], ["As", "4b", 0.5, 0.5, 0.5]], "relaxed_in": "AM05", "starting_structure": "a measured one from the Crystallography Open Database", "before_relaxation": {"space_group": "Fm-3m", "cell": {"a": 5.711}, "sites": [["Tm", "4a", 0, 0, 0], ["As", "4b", 0.5, 0.5, 0.5]]}}, "values": {"volume_Å3_per_atom": 22.62, "density_g_per_cm3": 8.95, "formation_energy_eV_per_atom": -1.513, "band_gap_eV": 0.0, "magnetic_order_without_4f_moments": "none"}, "measured": ["Measured at an unlisted temperature: a = 5.711 Å (Wyckoff, Crystal Structures, volume 1, 1963; COD 9008750). The relaxed volume is 2.8% smaller."], "notes_on_the_results": {"notes": ["Relaxed TmAs: space group Fm-3m, 2 atoms in the primitive cell, 22.62 Å³ per atom, 8.95 g/cm³", "Neighbours: Tm has 6 As at 2.83 Å [TmAs₆ octahedron]. As has 6 Tm at 2.83 Å. The shortest Tm–Tm distance is 4.00 Å.", "Formation energy: −1.513 eV per atom, from hcp Tm (space group P6_3/mmc) and grey As (space group R-3m).", "Magnetism: no moments. No lower state came from starting with parallel spins. Tm's 4f moment is left out, since its 4f electrons are held in the core.", "Band gap (AM05): none, so it is a metal. Its electrons could fill whole bands, but these overlap the next by at least 1.25 eV. The density of states at the Fermi level, averaged over about 0.1 eV, is 0.11 per eV per atom."]}, "run_times": {"this_calculation": ["VASP, AM05 single point, 3 runs (2 atoms, light settings): from 5 s (1,024 k-points) to 11 s (1,024 k-points, spin-polarised) on 16 vCPUs (Intel Xeon), summing to 23 s.", "The learned potential PET-OMat, finite-difference Hessian to precondition DFT's relaxation, 2 runs (2 atoms): 9 to 10 s each on 4 vCPUs (AMD EPYC).", "VASP, AM05 relaxation, 2 runs (2 atoms, 3 steps): 16 s (1,024 k-points) and 31 s (13×13×13 k-mesh) on 16 vCPUs.", "VASP, AM05 single point with band energies (2 atoms, 1,024 k-points, bands at 96 k-points): 13 s on 16 vCPUs (Intel Xeon).", "Together these used 23 vCPU-minutes."]}}